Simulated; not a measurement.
{"formula": "GdB6", "space_group": "Pm-3m", "property": "the band gap in LAK, TASK, mTASK or HLE17, semilocal stand-ins for a hybrid", "method": {"name": "a meta-GGA made for gaps, starting from the crystal as relaxed in r²SCAN", "program": "VASP 6.6.1", "settings": {"functional": "mTASK"}, "in_general": "Each meta-GGA is self-consistent on the ground state's structure and magnetic order, without spin–orbit coupling. In our tests against measured gaps, mean errors for s–p semiconductors and wide-gap insulators were: TASK +0.1 and −0.5 eV, mTASK +0.4 and +0.5, LAK −0.2 and −2.4, HLE17 −0.3 and −1.7, and r²SCAN −0.6 and −2.5. All were low for oxides with empty d shells, and TASK averaged −0.7 in oxides and fluorides. VASP gives the levels, and our own scripts find the band edges. Any check in GPAW calls Libxc through a wrapper of our own for LAK and HLE17, and makes some of its PAW files afresh."}, "structure": {"cell": {"a": 4.1}, "sites": [["Gd", "1a", 0, 0, 0], ["B", "6f", 0.1991, 0.5, 0.5]], "relaxed_in": "r²SCAN", "starting_structure": "a measured one from the Crystallography Open Database"}, "values": {"band_gap_in_mTASK_in_eV": null, "excess_of_the_least_direct_gap_over_the_band_gap_in_mTASK_in_eV": null}, "notes_on_the_results": {"notes": ["Band gap in mTASK, by VASP, on the structure and in the magnetic order that r²SCAN gave: not settled, since the electrons did not reach self-consistency. VASP's last run ended with a residual of 0.11 in the density, where under 0.02 is needed."]}, "run_times": {"this_calculation": ["VASP, mTASK ground state and band-edge search, including its r²SCAN start, with its SCF unconverged (14 atoms, 160 k-points, spin-polarised): 43 min on 16 vCPUs (AMD EPYC)."]}}